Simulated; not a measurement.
{"material": "amorphous Ta₈₈La₁₂ oxide", "nominal_atomic_percent": {"La": 3.55, "O": 70.41, "Ta": 26.04}, "how_its_cells_were_made": "The learned potential PET-MAD-S 1.6 cooled 6 melts of about 101 atoms (starting temperature 4000 to 4500 K) at 89 to 98 K/ps, with its pressure corrected to DFT's, to 45% of their starting temperature, and then to 300 K in a few ps. VASP, in r²SCAN+rVV10 without spin, then relaxed each glass's atoms and volume at 0 K. Springs kept the hot anions from pairing. So fast a quench leaves more disorder than a real glass has, and the composition may really crystallise or unmix.", "cell": "Number 4 of 6. One cell's values scatter about the glass's.", "atoms_in_the_cell": {"La": 3, "O": 72, "Ta": 27}, "structure": {"method": "A learned potential's quench, last relaxed in r²SCAN+rVV10 by our DFT code.", "cubic_cell_side_angstrom": 11.366, "positions_angstrom": {"La": [[11.14, 10.29, 10.35], [5.48, 1.68, 6.82], [1.23, 9.59, 2.63]], "O": [[3.27, 3.62, 1.0], [3.11, 1.87, 8.15], [7.52, 1.49, 8.12], [5.31, 8.8, 5.63], [9.74, 0.29, 3.7], [7.5, 6.99, 1.24], [2.18, 3.6, 9.95], [10.51, 10.19, 7.97], [1.46, 7.5, 6.69], [8.07, 7.44, 6.3], [2.08, 4.99, 7.5], [8.89, 9.04, 1.37], [5.92, 3.41, 1.96], [0.98, 0.49, 6.46], [9.52, 1.05, 6.21], [0.95, 2.37, 1.59], [5.6, 8.63, 1.76], [3.84, 7.27, 11.3], [1.56, 11.19, 9.23], [2.59, 6.73, 9.43], [9.36, 5.57, 11.26], [2.8, 8.88, 4.34], [4.58, 4.34, 4.43], [7.22, 1.2, 3.15], [4.45, 8.33, 8.1], [6.59, 6.62, 8.47], [8.99, 8.07, 9.89], [2.6, 9.69, 7.01], [1.31, 5.54, 0.67], [7.43, 2.13, 5.45], [5.88, 5.77, 10.7], [10.91, 5.18, 2.51], [6.69, 11.05, 5.92], [7.84, 3.48, 10.07], [3.98, 3.63, 6.6], [5.76, 8.47, 10.24], [10.44, 7.11, 7.35], [6.76, 11.0, 9.92], [1.75, 3.18, 5.28], [7.11, 3.91, 7.33], [7.24, 9.14, 7.77], [10.78, 2.8, 3.76], [1.1, 0.46, 3.63], [2.54, 4.88, 3.28], [4.6, 5.33, 8.52], [7.43, 7.75, 3.98], [7.25, 10.19, 3.7], [11.34, 9.28, 5.34], [11.02, 3.34, 10.95], [7.0, 1.6, 0.35], [9.59, 3.94, 5.83], [9.42, 0.6, 10.27], [2.15, 7.48, 1.86], [3.67, 6.5, 5.8], [4.56, 11.03, 8.2], [11.1, 7.74, 0.61], [8.31, 4.0, 3.0], [11.24, 5.23, 9.09], [5.24, 3.15, 9.08], [3.5, 0.69, 5.78], [9.42, 2.03, 1.49], [1.86, 9.33, 0.1], [9.87, 6.23, 4.76], [3.5, 2.13, 3.34], [0.19, 7.67, 3.46], [11.27, 11.12, 1.31], [1.11, 5.86, 4.84], [8.64, 5.47, 8.68], [0.55, 7.88, 9.63], [4.84, 5.77, 2.13], [8.91, 10.03, 5.61], [9.8, 2.92, 8.44]], "Ta": [[4.25, 3.83, 2.62], [8.08, 0.43, 4.76], [10.7, 10.79, 6.32], [3.36, 3.72, 8.45], [8.43, 7.26, 8.1], [9.29, 7.4, 0.26], [4.61, 7.01, 9.41], [7.35, 8.78, 2.45], [1.15, 6.12, 2.77], [11.24, 7.32, 5.41], [5.83, 9.77, 8.85], [7.2, 9.03, 5.55], [10.88, 1.26, 2.42], [9.84, 4.39, 3.94], [1.77, 7.53, 11.22], [0.93, 6.56, 8.27], [7.78, 1.25, 10.0], [9.83, 4.22, 9.87], [2.52, 0.07, 7.71], [2.29, 1.54, 4.65], [3.47, 8.39, 5.93], [1.47, 3.67, 0.34], [5.53, 6.87, 0.91], [7.58, 2.46, 1.92], [8.7, 2.74, 6.91], [6.58, 4.62, 8.98], [2.96, 4.79, 5.39]]}}, "density": {"method": "The volume that VASP's r²SCAN+rVV10 gave after the learned potential's quench.", "known_error": "It was 4% from the measured density (root mean square) in 45 oxide glasses and dense films.", "g_per_cm3": 7.3}, "thermal_conductivity": {"method": "Calculated by the harmonic theory of Allen and Feldman, in r²SCAN+rVV10 without spin, by our plane-wave PAW DFT code. That relaxed the cell's atoms again at its volume, to 0.003 eV/Å, and found its force constants by perturbation theory, at 500 eV and Γ. They were interpolated to 4×4×4 wavevectors, with the long-ranged forces of the Born charges. A mode's diffusivity sums its couplings to the others by the heat flux, and we gave that sum's delta function a Gaussian's standard deviation of 1.1 meV, which is four spacings of the lower half of the modes. The modes have Bose–Einstein statistics, and the structure is frozen at every temperature. Anharmonicity, the long free paths of sound waves, any electrons' heat and a film's interfaces are left out.", "known_error": "It usually reads low, and it failed its check on films. For about 55 bulk oxide glasses at room temperature, it gave a median 0.8 of the measured value, and 0.65 to 1.1 for eight in ten. About a quarter of those were measured as diffusivities, which we multiplied by our own heat capacities. For 19 oxide and nitride films the median was 0.8 too, but that range was 0.5 to 1.6, and it predicted the changes between one laboratory's films no better than assuming none. In–Zn and In–Ga–Zn oxides read 0.45 to 0.75, and no oxide of Hf or Zr could be checked. Other temperatures are nearly unchecked, and the cold values can be much lower still, as Si₃N₄'s was at 100 K.", "at_300_k_w_per_m_k": 0.642, "along_x_y_and_z_at_300_k_w_per_m_k": [0.641, 0.631, 0.653], "by_temperature_w_per_m_k": {"100 K": 0.34, "150 K": 0.454, "200 K": 0.536, "250 K": 0.597, "300 K": 0.642, "400 K": 0.701, "500 K": 0.735, "600 K": 0.757}}, "dielectric_response": {"method": "Perturbation theory in r²SCAN+rVV10 by our DFT code, on a shifted 2×2×2 mesh, with the ions' part from the harmonic modes at Γ. One soft mode can dominate that part in a cell.", "known_error": "These weren't themselves checked against measurements. In 356 oxide cells both constants were a median 2% above those of a method in VASP, whose static constant erred by about 25% against measured oxides. That one was 1.6 to 1.8 times too high for five of nine films with much La or Zr, and only 0.4 to 0.6 of the four highest measured constants, those of Nb₂O₅, SrTa₂O₆, LaLuO₃ and a bismuth borate.", "electronic_dielectric_constant": 4.17, "static_dielectric_constant": 19.9, "mean_born_charges_e": {"La": 4.65, "O": -2.47, "Ta": 6.06}}, "run_times": ["r²SCAN+rVV10 relaxation, perturbation theory with a field and Allen–Feldman sums in our DFT code (102 atoms): 728 s on 16 vCPUs (AMD EPYC)."]}